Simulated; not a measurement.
{"formula": "SnTe0.733Sb0.267", "space_group": "Fm-3m", "property": "random alloy", "of": {"alloy": "SnTe1-xSbx", "x": 0.267}, "method": {"name": "r²SCAN+rVV10 on a special quasirandom cell of 60 atoms, at 0 K and without the entropy of mixing", "program": "The DFT code, and icet 4.0 for the arrangement", "known_error": "We have no test on such alloys, and in our tests on eight alloys of two metals, the mixing energy missed the measured or fitted one by 17 meV per atom on average, and by 48 in Cu–Au."}, "notes": ["Neither end member was found to have moments, and the cell was calculated without spin.", "The distances are means over each shared site's 6 nearest atoms.", "The formation energy is relative to grey Sn, rhombohedral Sb and trigonal Te."], "caution": "Some of these results are doubtful; see the notes after them.", "structure": {"cell": {"a": 6.248}, "sites": [["Sn", "4a", 0, 0, 0], [{"Te": 0.733, "Sb": 0.267}, "4b", 0.5, 0.5, 0.5]], "relaxed_in": "r²SCAN+rVV10", "starting_structure": "one between the relaxed SnTe and SnSb, both begun in the structure of SnTe, which is a measured one from the Crystallography Open Database"}, "values": {"mixing_energy_meV_per_atom": 17.7, "interaction_parameter_eV_per_shared_site": 0.181, "formation_energy_eV_per_atom": -0.192, "density_g_per_cm3": 6.67, "volume_Å3_per_atom": 30.48, "volume_above_vegards_law_percent": -1.0, "mean_nearest_neighbour_distances_Å": {"Sn–Te": 3.15, "Sn–Sb": 3.06}}, "ground_state": {"method": "r²SCAN+rVV10", "program": "dft", "energy_above_hull_meV_per_atom": 18}, "notes_on_the_results": {"notes": ["By a learned potential, SnSb would distort in this structure and gain 16 meV per atom. Its energy and volume leave that out, while the alloy's cell was free to distort, so the mixing energy may be too low, and the departure from Vegard's law may be the distortion's.", "The mixing energy takes the end members on the cell's own k-points, and would be 17.9 meV per atom with them on their usual meshes. In our tests on small cells of metals, the k-points left errors of up to 4 meV per atom in the mixing energy.", "The structure is the supercell's average, in SnTe's symmetry, and the atoms lie up to 0.17 Å from its sites. A learned potential took the relaxation's first steps, and DFT finished it."]}, "run_times": {"this_property": ["r²SCAN+rVV10 single point, 7 runs (2 atoms): from 4 s (5×5×5 k-mesh, spin-polarised) to 16 s (1,920 k-points) on 4 vCPUs (AMD EPYC), summing to 53 s.", "r²SCAN+rVV10 single point (60 atoms, 4×4×4 k-mesh): 5.4 min on 16 vCPUs (AMD EPYC).", "r²SCAN+rVV10 relaxation, 3 runs (2 atoms, 4 steps): from 5 s (7×7×7 k-mesh) to 11 s (16×16×16 k-mesh) on 4 vCPUs (AMD EPYC), summing to 23 s.", "r²SCAN+rVV10 relaxation (60 atoms, 3×3×3 k-mesh, 5 steps): 6.2 min on 16 vCPUs (AMD EPYC).", "r²SCAN+rVV10 single point with band energies, 4 runs (2 atoms): from 4 s (7×7×7 k-mesh, bands at 11 k-points) to 7 s (7×7×7 k-mesh, bands at 377 k-points) on 4 vCPUs (AMD EPYC), summing to 22 s.", "r²SCAN+rVV10 single point with density of states (2 atoms, 13×13×13 k-mesh): 5 s on 4 vCPUs (AMD EPYC).", "r²SCAN+rVV10+SOC single point with density of states (2 atoms, 13×13×13 k-mesh): 10 s on 16 vCPUs (AMD EPYC).", "r²SCAN+rVV10+SOC single point with band energies (2 atoms, 13×13×13 k-mesh, bands at 9 k-points): 10 s on 4 vCPUs (AMD EPYC).", "r²SCAN+rVV10+SOC single point with band energies (2 atoms, 13×13×13 k-mesh, with a search for the band edges over many further k-points): 6 s on 16 vCPUs (AMD EPYC).", "The learned potential PET-MAD, first guess at the structure, which DFT may not use (2 atoms): 8 s on 4 vCPUs (Intel Xeon).", "The learned potential PET-MAD, relaxations of the shaken end members, with the choice of their supercell (60 atoms): 72 s on 4 vCPUs (AMD EPYC).", "icet and the learned potential PET-MAD, search for a special quasirandom structure, and its relaxation to start DFT from (60 atoms): 41 s on 4 vCPUs (AMD EPYC).", "Together these used 3.4 vCPU-hours.", "Of these, the runs added for a random alloy's supercell (methods run: r²SCAN+rVV10, a learned potential) used 3.3 vCPU-hours.", "A calculation may also rest on runs that weren't added for it.", "Its runs, timed or not, include those on its pure end members."]}}